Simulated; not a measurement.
{"formula": "Mg3Ga3Al", "space_group": "C2/m", "property": "orbital make-up of the electronic states", "method": {"name": "r²SCAN, with Löwdin's projections of the states", "program": "our DFT code", "known_error": "In our tests on 61 crystals, our DFT code and VASP agreed within 0.05 eV on a centre and 1 point on a share nine times in ten, but another choice of orbitals often changes a share by 10 to 60% of itself, and typically moves a centre by 0.1 eV, or by 0.3 for an early metal's d and 0.7 for a metal's p."}, "notes": ["Our DFT code projects the states on free atoms' orbitals, made orthogonal by Löwdin's method, and our own script averages over energy, so counts and shares are approximate.", "A shell's centre is the mean energy of the middle 80% of its filled states, over all its element's atoms, and its marks are the means around their 10% and 90% points. Its count includes its share of the bonds, so a formally empty shell has one too.", "Energies are from the Fermi level, and states are counted down to −17 eV. A shell may have gaps between its marks, so its centre is a mean and needn't be a level. Weight in a distant band can pull a mark far out, and the centre too.", "Densities of states are of both spins, and are converged to about 5%, except beside narrow peaks and in dips. Those at the Fermi level are averaged over about 0.1 eV, so beside a steep edge they take in its tail.", "The rest of the states lies in shells that aren't named, such as most elements' outer s, or in no orbital, as between the atoms. Most metals' empty p shells aren't projected on, so their neighbours' counts and shares take in part of that weight."], "structure": {"cell": {"a": 10.211, "b": 4.211, "c": 13.51, "beta": 110.91}, "sites": [["Mg", "4i", 0.0059, 0, 0.3631], ["Mg", "4i", 0.1068, 0, 0.9244], ["Mg", "4i", 0.2377, 0, 0.2181], ["Ga", "4i", 0.3776, 0, 0.4383], ["Ga", "4i", 0.3847, 0, 0.9234], ["Ga", "4i", 0.4723, 0, 0.7694], ["Al", "4i", 0.2675, 0, 0.5895]], "relaxed_in": "r²SCAN", "starting_structure": "a calculated one from the Alexandria database"}, "values": {"filled_shells": {"Ga 4s": {"electrons_per_atom": 1.3, "centre_eV": -6.49, "lower_mark_eV": -9.4, "upper_mark_eV": -2.0}, "Ga 4p": {"electrons_per_atom": 2.9, "centre_eV": -2.95, "lower_mark_eV": -6.9, "upper_mark_eV": -0.6}, "Al 3p": {"electrons_per_atom": 2.3, "centre_eV": -4.09, "lower_mark_eV": -8.6, "upper_mark_eV": -0.9}}, "states_at_the_fermi_level_per_eV_per_atom": 0.27, "mean_states_per_eV_per_atom_in_ranges_from_the_fermi_level": {"−1.5 to 0 eV": 0.35, "−0.3 to 0 eV": 0.31, "0 to 0.3 eV": 0.27, "0 to 1.5 eV": 0.31}, "shares_at_the_fermi_level_percent": {"Ga 4p": 62, "Al 3p": 10, "Ga 4s": 9, "the rest": 19}, "states_at_the_fermi_level_per_eV_per_atom_of_its_element": {"Ga 4s": 0.058, "Ga 4p": 0.39, "Al 3p": 0.19}}, "ground_state": {"method": "r²SCAN", "program": "our DFT code", "energy_above_hull_meV_per_atom": 39, "magnetic_order": "none"}, "notes_on_the_results": {"notes": ["Within 1.5 eV of the Fermi level the density of states, per eV and atom and averaged over about 0.1 eV, is highest (0.40) at −1.40 eV. Within 1.5 eV of the Fermi level it is lowest (0.26) at +0.10 eV."]}, "run_times": {"this_property": ["Our DFT code, r²SCAN single point with density of states (14 atoms, 9×9×9 k-mesh, 17×17×17 k-mesh for the density of states): 2.7 min on 16 vCPUs (AMD EPYC)."]}}